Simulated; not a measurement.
{"formula": "BaFe2(PO4)2", "space_group": "P1", "property": "refractive index and optical absorption", "method": {"name": "r²SCAN+U by independent particles, moved to HSE06's gap, without excitons, local fields, phonons or spin–orbit coupling", "program": "dft", "known_error": "We have no test on magnets, and in our tests on 54 other crystals with direct gaps over 1.2 eV, it missed the refractive index measured below the gap by 3% on average."}, "notes": ["In a magnet one shift for all transitions is crude, and those within an ion's own shell, which colour many such crystals, are missing.", "The onsets share the error of HSE06's gap. In our tests on 44 magnetic insulators of 3d metals, HSE06 missed the measured gap, mostly an edge of absorption, by 0.7 eV on average, and was usually too wide.", "The remaining notes are on the crystal's structure and ground state.", "In our tests on oxides, the gap in r²SCAN with a U missed measured ones by 0.5 eV on average, and was about as often too wide as too narrow.", "r²SCAN+U can choose the wrong magnetic order, or give one to a crystal that really has none.", "With a U, an order of the d orbitals can distort a crystal far more than it really does."], "values": {"refractive_index_at_long_wavelengths": 1.77, "electronic_permittivity": 3.15, "refractive_index_at_589_nm": 1.8, "refractive_index_at_589_nm_by_polarisation": {"nearly perpendicular to the ab plane": 1.78, "nearly perpendicular to the ac plane": 1.8, "at 3° from a": 1.83}, "birefringence_at_long_wavelengths": 0.038, "birefringence_at_589_nm": 0.05, "abbe_number": 39, "onset_of_direct_absorption_at_1_per_μm_eV": 3.73, "onset_above_band_gap_eV": 0.08, "onset_of_direct_absorption_at_10_per_μm_eV": 4.4, "direct_absorption_at_589_nm_per_μm": 0, "efficiency_of_an_ideal_solar_cell_0.5_μm_thick_by_direct_absorption_percent": 0.5}, "structure": {"cell": {"a": 4.882, "b": 4.886, "c": 8.27, "alpha": 73.25, "beta": 73.7, "gamma": 60.16}, "sites": [["Ba", "1a", 0, 0, 0], ["Fe", "1a", 0.1728, 0.1665, 0.4898], ["Fe", "1a", 0.8265, 0.8405, 0.5106], ["P", "1a", 0.4232, 0.4301, 0.7279], ["P", "1a", 0.5822, 0.5793, 0.2728], ["O", "1a", 0.1552, 0.4438, 0.6528], ["O", "1a", 0.2579, 0.853, 0.3394], ["O", "1a", 0.3497, 0.3614, 0.9215], ["O", "1a", 0.4347, 0.7568, 0.6679], ["O", "1a", 0.5769, 0.2495, 0.3419], ["O", "1a", 0.6369, 0.6411, 0.0791], ["O", "1a", 0.7536, 0.1609, 0.665], ["O", "1a", 0.8579, 0.5733, 0.3352]], "relaxed_in": "r²SCAN+U (U = 2.5 eV on Fe)", "starting_structure": "a calculated one from the Materials Project"}, "ground_state": {"method": "r²SCAN+U", "program": "dft", "energy_above_hull_meV_per_atom": 0, "magnetic_order": "antiferromagnetic"}, "notes_on_the_results": {"notes": ["Every transition is moved up by 0.56 eV, which makes the least direct gap 3.66 eV, as in HSE06. That is also its band gap.", "The transition across r²SCAN+U's least direct gap is weak: its Kane energy 2|p|²/m is 0.01 eV, as a mean over polarisations. No transition at that point up to 3.0 eV higher has a mean Kane energy of 1 eV.", "Some polarisation reaches 1 per μm at 3.66 eV, and each has done so by 4.86 eV. But they don't all reach it at once until 5.40 eV.", "Up to 11 eV, the mean ε₂, smoothed by 0.1 eV, has a peak of 0.58 at 4.1 eV.", "The remaining notes are on the crystal's structure and ground state.", "The crystal's relaxation began in space group P-1 with 13 atoms in the primitive cell, and didn't keep that symmetry."]}, "run_times": {"this_property": ["HSE06 single point (26 atoms, 16 k-points, spin-polarised): 94 s on 16 vCPUs (AMD EPYC).", "r²SCAN+U single point with independent-particle optics, 2 runs (26 atoms, 128 k-points, spin-polarised): 4.1 min (1 k-point for the optics, 70 empty bands) and 79 min (103 empty bands, k·p interpolation between the k-points) on 16 vCPUs (AMD EPYC).", "Together these used 22 vCPU-hours."]}}